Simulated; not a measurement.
{"formula": "BaP4Te2", "space_group": "Pnma", "property": "relaxed structure and formation energy", "method": {"name": "r²SCAN+rVV10", "program": "dft", "known_error": "On compounds with a large volume per atom in our tests, it missed measured formation enthalpies by 0.06 eV per atom and volumes by 1.7% on average. Its competing phases and elements may have used one too. Put on one zero, their energies agreed within 0.13 meV per atom in nine of ten, but about one magnetic run in fifty ended in another state."}, "notes": ["A learned potential took the relaxation's first steps, and DFT finished it. No distortion of lower symmetry was looked for, except any that an order of spins or orbitals brings, so the crystal may be unstable against one.", "The values with spin–orbit coupling rest on a further run, with no atom moved. All the others leave it out.", "The hull is built from a list of measured and predicted phases of these elements, in the same method. Most of those were relaxed by a learned potential and then loosely by DFT, which in a few left the potential's cell as it was.", "A label such as P1 counts that element's sites, in the structure's order.", "Our list of phases has no other structure of this formula, so none was compared.", "The gap in r²SCAN+rVV10 is typically 20 to 30% too narrow, by our tests."], "structure": {"cell": {"a": 16.564, "b": 6.498, "c": 7.095}, "sites": [["Ba", "4c", 0.1621, 0.25, 0.1003], ["P", "4c", 0.0967, 0.25, 0.6659], ["P", "4c", 0.3785, 0.25, 0.1206], ["P", "8d", 0.0651, 0.0063, 0.4619], ["Te", "4c", 0.2473, 0.25, 0.5952], ["Te", "4c", 0.4373, 0.25, 0.4404]], "relaxed_in": "r²SCAN+rVV10", "before_relaxation": {"source": "a measured one from the Crystallography Open Database", "space_group": "Pnma", "cell": {"a": 16.486, "b": 6.484, "c": 7.076}, "sites": [["Ba", "4c", 0.1624, 0.25, 0.1015], ["P", "4c", 0.0953, 0.25, 0.6684], ["P", "4c", 0.3781, 0.25, 0.12], ["P", "8d", 0.065, 0.0079, 0.4616], ["Te", "4c", 0.2462, 0.25, 0.5986], ["Te", "4c", 0.4388, 0.25, 0.439]]}}, "values": {"formation_energy_eV_per_atom": -0.641, "energy_above_hull_meV_per_atom": 0, "cohesive_energy_eV_per_atom": 3.7, "band_gap_eV": 1.3, "gap_is_direct": false, "least_direct_gap_eV": 1.45, "density_g_per_cm3": 4.49, "volume_Å3_per_atom": 27.27, "magnetic_order": "none", "formation_energy_with_spin_orbit_eV_per_atom": -0.639, "band_gap_with_spin_orbit_eV": 1.26, "least_direct_gap_with_spin_orbit_eV": 1.41, "dimensions_of_bonding": 3, "is_polar": false, "nearest_neighbours_Å": {"P–P": 2.21, "P–Te": 2.47, "Ba–P": 3.27}, "neighbours": {"Ba": "4 P (1 at 3.27, 2 at 3.42 and 1 at 3.59 Å) and 7 Te at 3.58 to 3.85 Å [1 more P at 4.16 Å]", "P1": "2 P at 2.21 Å (92° apart), 1 Te at 2.54 Å and 1 Ba at 3.27 Å", "P2": "2 P at 2.22 Å (97° apart), 1 Te at 2.47 Å and 1 Ba at 3.59 Å", "P3": "3 P (1 at 2.21 and 2 at 2.22 Å) and 1 Ba at 3.42 Å", "Te1": "1 P at 2.54 Å and 4 Ba (2 at 3.58, 1 at 3.78 and 1 at 3.85 Å)", "Te2": "1 P at 2.47 Å and 3 Ba (1 at 3.74 and 2 at 3.81 Å)"}, "lowest_mixture_of_other_formulas": [{"formula": "P", "share_of_atoms": 0.571}, {"formula": "BaTe2", "space_group": "I4/mcm", "share_of_atoms": 0.429, "formation_energy_eV_per_atom": -1.433, "structure_is_from": "the Materials Project"}], "energy_above_that_mixture_meV_per_atom": -27}, "measured": ["Measured at an unlisted temperature: a = 16.486 Å, b = 6.484 Å and c = 7.076 Å (Jörgens et al., Chemistry - A European Journal 9, 2405, 2003; COD 1536176). The relaxed volume is 1.0% larger. In the measured cell, the relaxed fractional coordinates put every atom within 0.03 Å of its measured place.", "Measured: volume 27.01 Å³/atom (diffraction)."], "notes_on_the_results": {"notes": ["The formation energy is relative to bcc Ba, black P (measured enthalpies start from red P or else from white P, which lies higher) and trigonal Te.", "The relaxed crystal is itself among the listed phases, one from the Materials Project, and the Materials Project or the COD lists a sample in its space group.", "No moments survive from a start with parallel spins.", "The band gap is indirect, from a point near k = (0, 0.06, 0.21) to Γ. At their nearest, the two edges' k-points lie 0.19 Å⁻¹ apart. The least direct gap lies at a point near k = (0, 0, 0.1). Here k is in the reciprocal axes of the conventional cell."]}, "run_times": {"relaxation_and_ground_state": ["The learned potential PET-MAD, first guess at the structure, which DFT may not use (28 atoms): 10 s on 4 vCPUs (AMD EPYC).", "r²SCAN+rVV10 single point, 2 runs (28 atoms): 13 s (60 k-points) and 15 s (18 k-points, spin-polarised) on 16 vCPUs (AMD EPYC).", "r²SCAN+rVV10 single point (28 atoms, 8 k-points): 26 s on 4 vCPUs (Intel Xeon).", "r²SCAN+rVV10 relaxation (28 atoms, 18 k-points, 8 steps): 21 s on 16 vCPUs (AMD EPYC).", "r²SCAN+rVV10 single point with band energies, 3 runs (28 atoms, 18 k-points): from 11 s (bands at 11 k-points) to 15 s (bands at 37 k-points) on 16 vCPUs (AMD EPYC), summing to 38 s.", "r²SCAN+rVV10+SOC single point with band energies (28 atoms, 8 k-points, bands at 14 k-points): 34 s on 16 vCPUs (AMD EPYC).", "Together these used 35 vCPU-minutes."]}}